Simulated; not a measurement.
{"formula": "Ag6ZnAl5", "space_group": "C2/m", "property": "optical response and colour of a metal", "method": {"name": "r²SCAN", "program": "dft", "known_error": "In our tests on 21 metals, its reflectance near 633 nm missed the measured one by 4 percentage points in the median, but by 19 to 28 in copper, TiN and AuAl₂, and in an earlier test by 38 in VN."}, "notes": ["The spectrum is that of independent particles, without local fields or spin–orbit coupling. The free electrons' damping isn't calculated, but taken as 0.1 eV. The transitions between bands are smeared by 0.1 eV, and their lifetimes, which would smooth peaks and dips, are left out.", "A reflectance is a flat surface's at normal incidence, and the colour is that of its mirror reflection in daylight. They and ε are means over polarisations. The film is free-standing and has that mean ε, and the sunlight is AM1.5G. The sphere is far smaller than the wavelength, and a value for a range is a mean over photon energy.", "r²SCAN puts the filled d bands of Ag too high, so any transitions from them begin too low, in a true metal by some tenths of an eV.", "The lowest plasmon is taken as the first energy at which ε₁ rises through zero with an ε₂ under 2, or under 5 if that zero is sharp. The strongest peak of energy loss can lie far higher. Over 8 eV ε₁ often grazes zero, so the plasmon can be many eV wide, and another zero could have counted. Its energy hasn't been tested against measurement."], "structure": {"cell": {"a": 14.159, "b": 5.75, "c": 4.902, "beta": 104}, "sites": [["Ag", "4g", 0, 0.2509, 0], ["Ag", "8j", 0.167, 0.2503, 0.7603], ["Zn", "2c", 0, 0, 0.5], ["Al", "2d", 0, 0.5, 0.5], ["Al", "4i", 0.1652, 0, 0.2655], ["Al", "4i", 0.3326, 0, 0.734]], "relaxed_in": "r²SCAN", "starting_structure": "a calculated one from the Alexandria database"}, "values": {"unscreened_plasma_energy_of_free_electrons_eV": 6.48, "least_unscreened_plasma_energy_over_polarisations_eV": 6.18, "polarisation_of_plasmon_and_onset": "in the direction in which the crystal conducts best", "lowest_plasmon_eV": 12.68, "interband_onset_eV": null, "reflectance_percent": {"450 nm": 73, "550 nm": 71, "633 nm": 69, "650 nm": 69}, "permittivity_at_633_nm": {"ε1": -12, "ε2": 33}, "interband_ε2": {"0.5 eV": 47, "0.75 eV": 32, "1 eV": 32, "1.25 eV": 36, "1.5 eV": 38, "2 eV": 32, "3 eV": 13, "5 eV": 2.6}, "plasmonic_quality_−ε1/ε2_at_633_nm": 0.37, "colour_CIELAB": {"L*": 87, "a*": 0, "b*": -2, "C*": 2}, "sunlight_absorbed_by_an_opaque_piece_percent": 28, "daylight_through_a_10_nm_film_percent": 13, "width_of_hyperbolic_range_eV": 0.0, "absorption_of_a_small_sphere_in_water_um2_per_um3": {"400 to 700 nm": 9.0, "700 to 1350 nm": 3.6}, "mean_interband_ε2_from_800_to_2500_nm": 35}, "ground_state": {"method": "r²SCAN", "program": "dft", "energy_above_hull_meV_per_atom": 38, "magnetic_order": "none"}, "notes_on_the_results": {"notes": ["The free electrons' plasma energy is 6.48 eV (7.0 nearly perpendicular to the bc plane, 6.2 at 6° from c and 6.2 nearly perpendicular to the ac plane). The plasmon is given for light polarised in the direction in which the crystal conducts best. With the transitions between bands, the lowest plasmon lies at 12.68 eV, where that polarisation's ε₁ rises through zero and ε₂, with the free electrons' part, is 1.3.", "For light polarised in the direction in which the crystal conducts best, the ε₂ of the transitions between bands is already over 1 at 0.3 eV, the lowest energy that is looked at, so no onset is given. A clear window, in which it stays under 1 just above the plasmon, is looked for only where the plasmon lies under 5 eV.", "At 633 nm, depending on the polarisation, the reflectance runs from 66 to 72%, a contrast of 7 points by the unrounded values.", "The absorption of a small sphere of it in water has no strong, clear peak between 0.5 and 5 eV, but rises to 193 μm² per μm³ by 5 eV. The sphere's plasmon needs ε₁ near −3.5 and a small ε₂.", "From 1.34 eV to 1.57 eV, ε₁ is negative for one polarisation and positive for another. But to count as hyperbolic it has to be larger in size than ε₂ in both, and no such range is 0.05 eV wide. Within that stretch it comes nearest at 1.44 eV, where ε is −18 + 43i at 24° from a and 1.2 + 35i at 11° from c.", "The remaining notes are on the crystal's structure and ground state.", "The crystal's relaxation began in space group P-1 with 12 atoms in the primitive cell, and ended within 0.03 Å of the higher symmetry of space group C2/m."]}, "run_times": {"this_property": ["r²SCAN single point with independent-particle optics (12 atoms, 360 k-points, 180-point k-mesh for the optics, 131 bands, k·p interpolation between the k-points): 97 s on 16 vCPUs (Intel Xeon)."]}}